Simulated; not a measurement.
{"formula": "AgMnPO4", "space_group": "P-1", "property": "band gap", "method": {"name": "HSE06, without phonons or spin–orbit coupling", "program": "dft", "known_error": "In our tests on eight chalcogenides of divalent manganese, HSE06 missed the measured gap by 0.3 eV on average, and was about 1 eV too narrow in the one oxide."}, "notes": ["Whether the gap is direct is judged in the zone of the magnetic cell, which is twice as large as the crystal's primitive cell and folds its bands.", "Excitations within a partly filled d shell can absorb light far below this gap.", "The remaining notes are on the crystal's structure and ground state.", "r²SCAN+U can choose the wrong magnetic order, or give one to a crystal that really has none."], "values": {"band_gap_eV": 3.3, "gap_type": "indirect, but nearly direct", "least_direct_gap_eV": 3.32, "sizes_of_the_largest_moments_within_atomic_spheres_μB": {"Mn": 4.2}}, "structure": {"cell": {"a": 5.73, "b": 6.645, "c": 9.69, "alpha": 74.33, "beta": 80.47, "gamma": 77.67}, "sites": [["Ag", "2i", 0.1748, 0.4772, 0.2587], ["Ag", "2i", 0.3066, 0.6247, 0.6224], ["Mn", "2i", 0.2182, 0.8313, 0.9286], ["Mn", "2i", 0.339, 0.9341, 0.288], ["P", "2i", 0.1865, 0.1503, 0.5881], ["P", "2i", 0.3113, 0.2907, 0.9632], ["O", "2i", 0.0742, 0.7365, 0.3764], ["O", "2i", 0.1301, 0.1627, 0.9421], ["O", "2i", 0.2193, 0.1229, 0.4343], ["O", "2i", 0.2275, 0.5272, 0.904], ["O", "2i", 0.2327, 0.9326, 0.6988], ["O", "2i", 0.3455, 0.2357, 0.1265], ["O", "2i", 0.372, 0.2807, 0.6036], ["O", "2i", 0.4343, 0.7825, 0.1112]], "relaxed_in": "r²SCAN+U (U = 1.7 eV on Mn)", "starting_structure": "a calculated one from the Materials Project"}, "ground_state": {"method": "r²SCAN+U", "program": "dft", "energy_above_hull_meV_per_atom": 0, "band_gap_eV": 2.17, "magnetic_order": "antiferromagnetic"}, "run_times": {"this_property": ["HSE06 single point with band energies (56 atoms, 12 k-points, bands at 4 k-points, spin-polarised): 1.9 min on 32 vCPUs (AMD EPYC)."]}}